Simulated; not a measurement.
{"subject": "Segregation of O as an interstitial to the Σ3 (112)[1-10] symmetric tilt boundary of RhAl (CsCl type)", "series": ["Guests as interstitials at the Σ3 (112)[1-10] symmetric tilt boundary of RhAl (CsCl type), in which the guest changes", "O as an interstitial at the grain boundaries of RhAl (CsCl type), in which the boundary changes"], "method": "Plane-wave PAW r²SCAN, at a cutoff of 540 eV, with no spin–orbit coupling, zero-point energy or entropy. The periodic cell has 192 sites and one guest for every 0.87 nm² of the boundary, 9.9 Å from its images. Its size is fixed, and its second boundary, whose atoms are held, is 14.8 Å away. The learned potential PET-MAD proposed forms at the boundary from 63 starts. r²SCAN relaxed 6 of those forms, mostly the likeliest to be lowest. The perfect crystal, in a cell of 128 sites, was searched likewise. Throughout, the perfect crystal included, the guest is an added atom. It may prefer another sort of site, which isn't compared here. A guest beside a vacancy wasn't tried, and a large one may lie lower there. Relaxations ran to 0.015 eV/Å, looser than the program's default, on 4 k-points with a Gaussian smearing of 0.25 eV. Each energy is a single point on 22 k-points, at a smearing of 0.15 eV, with a search for lower electronic states, extrapolated to no smearing. In those the program solves a few k-points and interpolates to the rest, which isn't its default, and the search's trials take a coarser mesh. The other cells' meshes are about as dense. The other methods are such single points on r²SCAN's lowest structures, scaled to their own volume of RhAl: PBEsol (510 eV, lengths × 0.9977) and RPBE (510 eV, lengths × 1.0142). Neighbours are an element's atoms up to 1.25 times as far as its nearest. A segregation energy is a form's energy less that of the guest's lowest form in the perfect crystal, so a negative one means that the boundary binds it. The perfect crystal's lowest form was also relaxed in r²SCAN in a cell of 432 sites. That changes its lowest energy by -0.13 eV in r²SCAN, and the segregation energies count from there. PBEsol and RPBE take r²SCAN's change. Whether the guest would dissolve or precipitate isn't tested.", "known_errors": "In our tests on 6 cases in conducting compounds, twice the area moved the lowest segregation energy by 0.03 eV on average (3% of the mean size, and at most 0.05 eV), and the change in the work of separation by 0.02 eV on average (2% of the mean size, and at most 0.03 eV). Harder searches on other potentials found a form over 0.05 eV lower, in the bulk or at the boundary, in 1 of 20 random cases, and on the faces in 1 of 20. The wider cells were of NiAl, RuAl and TiN, the searches were in those, ZrN and TaN, and neither had a silicide or an antisite. An added guest in a conducting compound has many forms. ", "lab_check": "Too few measurements could be compared to pass or fail our segregation energies in conducting compounds. Against the only one, a loosely measured free energy in NiAl, r²SCAN bound the guest too strongly, by 438% of the measured size.", "clean_boundary": {"method": "r²SCAN", "crystal": "CsCl type", "sigma": 3, "disorientation_deg": 60.0, "energy_J_m2": 0.646, "excess_volume_A": 0.18, "work_of_separation_J_m2": 3.93, "roomiest_hole_radius_A": 1.9, "roomiest_hole_radius_in_the_bulk_A": 1.67, "repeat_in_coincidence_cells": 1, "found_by": "A search of 1,212 trials on interatomic potentials, ranked by the learned PET-MAD, varied the grains' slide, the boundary's number of atoms and its repeat, at the crystal's composition. r²SCAN relaxed the lowest candidates, and this is the lowest of those that ended soundly, or the simplest that ties with it."}, "in_the_perfect_crystal": [{"form": "interstitial", "r²SCAN": {"nearest_site_of_the_clean_cell_A": 1.49, "guest_to_neighbours_A": {"Al": [1.72, 1.72], "Rh": [2.31, 2.32, 2.32, 2.32]}, "guest_Voronoi_volume_A3": 9.2, "largest_move_of_the_host_A": 0.23, "guest_Bader_charge_e": -1.58}}], "at_the_boundary": [{"form": "interstitial, on the plane", "such_places_per_nm2": 9.2, "r²SCAN": {"nearest_site_of_the_clean_cell_A": 1.68, "guest_to_neighbours_A": {"Al": [1.8, 1.8, 1.82], "Rh": [2.21, 2.68, 2.68]}, "guest_Voronoi_volume_A3": 9.3, "largest_move_of_the_host_A": 0.3, "guest_Bader_charge_e": -1.71, "segregation_energy_eV": -1.61}}, {"form": "interstitial, on the plane", "such_places_per_nm2": 4.6, "r²SCAN": {"nearest_site_of_the_clean_cell_A": 1.51, "guest_to_neighbours_A": {"Al": [1.74, 1.74], "Rh": [2.39, 2.39, 2.39, 2.42]}, "guest_Voronoi_volume_A3": 9.9, "largest_move_of_the_host_A": 0.3, "guest_Bader_charge_e": -1.59, "segregation_energy_eV": -0.76}}, {"form": "interstitial, 1.4 Å from the plane", "such_places_per_nm2": 18.41, "r²SCAN": {"nearest_site_of_the_clean_cell_A": 1.49, "guest_to_neighbours_A": {"Al": [1.75, 1.77], "Rh": [2.11, 2.13, 2.55]}, "guest_Voronoi_volume_A3": 9.8, "largest_move_of_the_host_A": 0.4, "guest_Bader_charge_e": -1.52, "segregation_energy_eV": -0.34}}, {"form": "interstitial, 1.1 Å from the plane", "such_places_per_nm2": 9.2, "r²SCAN": {"nearest_site_of_the_clean_cell_A": 1.53, "guest_to_neighbours_A": {"Al": [1.76, 1.77], "Rh": [2.11, 2.26, 2.34, 2.59]}, "guest_Voronoi_volume_A3": 9.4, "largest_move_of_the_host_A": 0.32, "guest_Bader_charge_e": -1.52, "segregation_energy_eV": -0.32}}, {"form": "interstitial, 3.7 Å from the plane", "such_places_per_nm2": 9.2, "r²SCAN": {"nearest_site_of_the_clean_cell_A": 1.49, "guest_to_neighbours_A": {"Al": [1.73, 1.73], "Rh": [2.29, 2.31, 2.32, 2.36]}, "guest_Voronoi_volume_A3": 9.3, "largest_move_of_the_host_A": 0.27, "guest_Bader_charge_e": -1.57, "segregation_energy_eV": 0.13}}, {"form": "interstitial, 3.4 Å from the plane", "such_places_per_nm2": 18.41, "r²SCAN": {"nearest_site_of_the_clean_cell_A": 1.61, "guest_to_neighbours_A": {"Al": [1.77, 1.77], "Rh": [2.07, 2.07]}, "guest_Voronoi_volume_A3": 9.1, "largest_move_of_the_host_A": 0.38, "guest_Bader_charge_e": -1.52, "segregation_energy_eV": 0.14}}], "lowest_form": {"segregation_energy_eV": {"r²SCAN": -1.61, "PBEsol": -1.56, "RPBE": -1.43}, "agreement": "The methods agree on the sign. In r²SCAN, PBEsol and RPBE the boundary binds the guest. They span 0.18 eV, or 11% of the largest."}, "cohesion": {"method": "The cell is parted at the weakest cut that was found for the clean boundary (others may be as weak) by 13 Å of vacuum, with a dipole correction, and relaxed. The change in the work of separation is the guest's energy on the faces less that in its lowest form at the boundary (Rice and Wang's measure), so a positive one strengthens it and a negative one embrittles it. This is ideal brittle parting, with no plasticity, and it matters only as far as the guest gathers there. r²SCAN relaxed 3 of the potential's forms on the faces.", "lab_check": "Too few measurements could be compared to pass or fail our changes to cohesion in conducting compounds. r²SCAN had the right sign for 0 of 2 guests that mechanical tests find to strengthen NiAl's boundaries, or for 2 of 2 with the guest left where the cut finds it. No other compound was checked.", "with_the_guest_in_its_lowest_form_on_or_just_under_either_face": {"form": "added, 0.8 Å beyond the outermost plane of a face that ends in Al and Rh", "r²SCAN": {"guest_to_neighbours_A": {"Al": [1.77, 1.85], "Rh": [2.11]}, "largest_move_of_the_host_A": 0.39, "guest_Bader_charge_e": -1.54, "change_in_work_function_eV": 0.2, "segregation_energy_eV": -3.22}, "change_in_work_of_separation_eV_per_guest": {"r²SCAN": -1.62, "PBEsol": -1.64, "RPBE": -1.63}, "at_this_coverage": {"r²SCAN": {"J_m2": -0.3, "percent_of_the_clean_work": -7.6}}, "agreement": "The methods agree on the sign. In r²SCAN, PBEsol and RPBE it lowers the work of separation of the boundary. They span 0.02 eV, or 1% of the largest."}, "with_the_guest_left_where_that_cut_finds_it": "the same form"}, "structure": {"about": "The lowest form at the boundary, relaxed in r²SCAN, in Å, from the guest outwards. The boundary is normal to z.", "cell": [[8.425, 5.159, 0.0], [-8.425, 5.159, 0.0], [0.0, 0.0, 29.547]], "atoms": "O 0.00 0.00 0.00; Al -0.92 -0.63 1.41; Al -0.92 -0.63 -1.41; Al 1.36 1.20 0.00; Rh 1.48 -1.64 0.00; Rh -0.87 2.11 1.40; Rh -0.87 2.11 -1.40; Rh 1.29 0.31 2.61; Rh 1.29 0.31 -2.61; Al -2.97 1.17 0.00; Rh -3.02 -1.45 0.00; Rh -0.83 -3.14 1.38; Rh -0.83 -3.14 -1.39; Al 1.28 -2.26 2.49; Al 1.28 -2.26 -2.50; Al 3.38 -0.57 1.35; Al 3.38 -0.57 -1.35; Rh -2.95 0.31 2.52; Rh -2.95 0.31 -2.52; Rh 1.25 3.72 0.00; Al -0.84 1.19 3.73; Al -0.83 1.19 -3.73; Al 1.26 2.89 2.50; Al 1.26 2.89 -2.50; Rh -0.84 -1.39 3.79; Rh -0.84 -1.39 -3.79; Rh 3.36 2.02 1.38; Rh 3.36 2.02 -1.39; Al 1.28 -4.07 0.00; Al -2.95 -2.27 2.49; Al -2.95 -2.27 -2.49; Al -2.95 2.91 2.50; Al -2.95 2.91 -2.50; Al -0.86 4.60 1.35; Al -0.86 4.60 -1.35; Al 1.27 -0.52 4.97; Al 1.27 -0.52 -4.98; Al 3.37 1.18 3.75; Al 3.37 1.18 -3.75; Al -5.06 -0.58 1.35; Al -5.06 -0.58 -1.35; Rh 3.38 -1.40 3.80; Rh 3.38 -1.41 -3.80; Rh -0.84 3.78 3.81; Rh -0.84 3.78 -3.81; Al -0.84 -3.98 3.74; Al -0.84 -3.98 -3.74; Rh 1.26 2.07 5.00; Rh 1.27 2.07 -5.00; Rh -5.02 2.00 -1.39; Rh -5.02 2.00 1.38; Al 5.49 1.16 0.00; Rh 5.46 -1.41 0.00; Al -2.95 -0.53 4.95; Al -2.94 -0.53 -4.96; Rh 1.27 -3.11 4.97; Rh 1.27 -3.11 -4.97; Rh 5.47 0.31 2.53; Rh 5.47 0.31 -2.53; Rh -2.94 2.04 4.97; Rh -2.94 2.04 -4.97; Rh -0.84 0.34 6.19; Rh -0.84 0.34 -6.19; Al -5.05 1.18 3.74; Al -5.05 1.18 -3.74; Rh -5.05 -1.39 3.79; Rh -5.05 -1.39 -3.79; Rh -2.94 -3.11 4.97; Rh -2.94 -3.11 -4.97; Al -0.84 -2.25 6.19; Al -0.84 -2.25 -6.19; Al -0.84 2.92 6.19; Al -0.84 2.92 -6.19; Rh 3.37 0.34 6.19; Rh 3.37 0.34 -6.19; Al 3.37 -2.25 6.19; Al 3.37 -2.25 -6.19; Al 5.48 -0.53 4.96; Al 5.48 -0.53 -4.96; Rh -7.16 0.30 2.52; Rh -7.16 0.29 -2.53; Al 1.27 1.20 7.40; Al 1.27 1.20 -7.40; Al 3.37 2.92 6.19; Al 3.37 2.92 -6.19; Rh 1.27 -1.38 7.40; Rh 1.27 -1.38 -7.40; Rh -5.05 0.34 6.19; Rh -5.05 0.34 -6.19; Al -2.95 1.20 7.39; Al -2.95 1.20 -7.40; Rh -2.95 -1.38 7.40; Rh -2.95 -1.38 -7.40; Rh 1.27 3.79 7.41; Rh 1.27 3.79 -7.41; Al 1.27 -3.96 7.40; Al 1.27 -3.96 -7.40; Al -0.84 -0.51 8.61; Al -0.84 -0.51 -8.61; Al -7.16 -0.52 4.96; Al -7.16 -0.52 -4.96; Rh -0.84 2.06 8.61; Rh -0.84 2.06 -8.61; Rh -0.84 -3.10 8.61; Rh -0.84 -3.10 -8.61; Al 3.37 -0.51 8.61; Al 3.37 -0.51 -8.61; Al 5.48 1.20 7.40; Al 5.48 1.20 -7.40; Rh 5.48 -1.38 7.40; Rh 5.48 -1.38 -7.40; Rh 3.37 2.06 8.61; Rh 3.37 2.06 -8.61; Rh 7.58 0.35 6.19; Rh 7.58 0.35 -6.20; Rh 1.26 0.35 9.83; Rh 1.26 0.35 -9.83; Al -5.05 -0.51 8.61; Al -5.05 -0.51 -8.61; Al 1.26 -2.23 9.84; Al 1.26 -2.23 -9.84; Rh -5.05 2.06 8.61; Rh -5.05 2.06 -8.61; Rh -2.95 0.35 9.82; Rh -2.95 0.35 -9.83; Al 1.26 2.93 9.84; Al 1.26 2.93 -9.84; Al -2.95 -2.23 9.84; Al -2.95 -2.23 -9.84; Al -2.95 2.93 9.83; Al -2.95 2.93 -9.84; Rh -0.84 -1.37 11.00; Rh -0.84 -1.37 -11.00; Al -0.84 1.22 11.05; Al -0.84 1.22 -11.05; Rh 5.48 0.35 9.83; Rh 5.48 0.35 -9.83; Al 7.58 -0.51 8.61; Al 7.58 -0.51 -8.61; Rh 3.37 -1.37 11.00; Rh 3.37 -1.37 -11.00; Al 3.37 1.22 11.05; Al 3.37 1.22 -11.05; Rh -0.84 3.79 11.00; Rh -0.84 3.79 -11.00; Al -0.84 -3.94 11.05; Al -0.84 -3.94 -11.05; Rh -7.16 0.35 9.83; Rh -7.16 0.35 -9.83; Rh -5.05 -1.37 11.00; Rh -5.05 -1.37 -11.00; Al -5.05 1.22 11.05; Al -5.05 1.22 -11.05; Al 1.26 -0.50 12.30; Al 1.26 -0.50 -12.30; Rh 1.26 2.09 12.27; Rh 1.26 2.09 -12.27; Al -2.95 -0.50 12.29; Al -2.95 -0.50 -12.30; Rh 1.26 -3.06 12.27; Rh 1.26 -3.06 -12.27; Rh -2.95 2.09 12.27; Rh -2.95 2.09 -12.27; Rh -2.95 -3.06 12.27; Rh -2.95 -3.06 -12.27; Rh -0.84 0.37 13.40; Rh -0.84 0.37 -13.40; Al 5.48 -0.50 12.30; Al 5.48 -0.50 -12.30; Al -0.84 -2.19 13.43; Al -0.84 -2.19 -13.44; Al -0.84 2.97 13.43; Al -0.84 2.97 -13.44; Rh 3.37 0.37 13.40; Rh 3.37 0.37 -13.40; Al 3.37 -2.19 13.43; Al 3.37 -2.19 -13.44; Al 3.37 2.97 13.43; Al 3.37 2.97 -13.44; Al -7.16 -0.50 12.30; Al -7.16 -0.50 -12.30; Rh -5.06 0.37 13.40; Rh -5.06 0.37 -13.40; Al 1.26 1.24 14.77; Rh 1.26 -1.33 14.77; Al -2.95 1.24 14.77; Rh -2.95 -1.33 14.77; Rh 1.26 3.83 14.77; Al 1.26 -3.92 14.77; Rh 7.58 0.37 13.40; Rh 7.58 0.37 -13.40; Al 5.47 1.24 14.77; Rh 5.47 -1.33 14.77"}, "run_times": ["relaxations with the learned potential PET-MAD, which propose the guest's sites, 3 runs (128 to 192 atoms): 150 to 223 s each on 16 vCPUs (AMD EPYC, Intel Xeon).", "r²SCAN relaxation, 3 runs (128 to 129 atoms): 124 to 195 s each on 8 vCPUs (AMD EPYC).", "r²SCAN single point, with a search for lower electronic states, in the DFT code, 10 runs (128 to 193 atoms): 35 to 85 s each on one H200.", "r²SCAN single point, with a search for lower electronic states, in the DFT code, 2 runs (129 to 192 atoms): 347 to 1,318 s each on 16 vCPUs (AMD EPYC, Intel Xeon).", "PBEsol stresses of the perfect crystal, for its lattice, in the DFT code (2 atoms): 10 s on 16 vCPUs (AMD EPYC).", "PBEsol single point, with a search for lower electronic states, in the DFT code, 6 runs (128 to 193 atoms): 21 to 38 s each on one H200.", "RPBE stresses of the perfect crystal, for its lattice, in the DFT code (2 atoms): 8 s on 16 vCPUs (AMD EPYC).", "RPBE single point, with a search for lower electronic states, in the DFT code, 6 runs (128 to 193 atoms): 27 to 46 s each on one H200.", "r²SCAN relaxation, 7 runs (192 to 193 atoms): 157 to 643 s each on 16 vCPUs (AMD EPYC, Intel Xeon).", "r²SCAN relaxation, 6 runs (192 to 193 atoms): 12 to 24 s each on one H200.", "r²SCAN single point, with a search for lower electronic states, in the DFT code, 3 runs (129 to 433 atoms): 37 to 172 s each on one H100.", "r²SCAN relaxation (433 atoms): 24 s on one H100."]}